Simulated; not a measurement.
{"formula": "Ni2IrTe6", "space_group": "C2/m", "property": "Bader charges", "method": {"name": "r²SCAN+rVV10, with Bader's analysis of the density", "program": "our DFT code", "known_error": "In our tests on over 100 crystals, our DFT code's and VASP's mean charges of an element differed by 0.01 e in the median, and by about 0.3 e at most, in perchlorates, where our DFT code's match a calculation with all the electrons."}, "notes": ["Sites are numbered by element in the order of the structure's list, and are given only where an element's atoms differ by 0.05 e or more.", "A Bader charge is not an oxidation state: in a salt it's usually smaller, and in an alloy it also counts how the atoms share the space.", "Our own script averages the atoms' charges, and gives any maximum of the density on a bond between two like atoms of a non-metal or metalloid to those atoms.", "Electrons between the atoms, as in an electride, count as an atom's unless the density has a maximum there.", "The values leave out spin–orbit coupling."], "values": {"mean_charges_e": {"Ni": 0.07, "Ir": -0.4, "Te": 0.04}, "charges_of_unlike_sites_e": {"Te1": 0.05, "Te2": -0.02, "Te3": 0.1}, "mean_basin_volumes_Å3": {"Ni": 12.7, "Ir": 19.9, "Te": 27.4}}, "structure": {"cell": {"a": 20.226, "b": 3.906, "c": 5.317, "beta": 90.69}, "sites": [["Ni", "4i", 0.3321, 0, 0.0053], ["Ir", "2a", 0, 0, 0], ["Te", "4i", 0.1148, 0, 0.2378], ["Te", "4i", 0.2208, 0, 0.7606], ["Te", "4i", 0.4449, 0, 0.2605]], "relaxed_in": "r²SCAN+rVV10", "starting_structure": "a calculated one from the Alexandria database"}, "ground_state": {"method": "r²SCAN+rVV10", "program": "our DFT code", "energy_above_hull_meV_per_atom": 3, "magnetic_order": "none"}, "run_times": {"this_property": ["Our DFT code, r²SCAN+rVV10 single point with Bader charges (9 atoms, 450 k-points): 22 s on 16 vCPUs (AMD EPYC)."]}}